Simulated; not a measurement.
{"formula": "Mg6AgZn", "space_group": "I4/mmm", "property": "orbital make-up of the electronic states", "method": {"name": "r²SCAN, with Löwdin's projections of the states", "program": "our DFT code", "known_error": "In our tests on 61 crystals, our DFT code and VASP agreed within 0.05 eV on a centre and 1 point on a share nine times in ten, but another choice of orbitals often changes a share by 10 to 60% of itself, and typically moves a centre by 0.1 eV, or by 0.3 for an early metal's d and 0.7 for a metal's p."}, "notes": ["Our DFT code projects the states on free atoms' orbitals, made orthogonal by Löwdin's method, and our own script averages over energy, so counts and shares are approximate.", "A shell's centre is the mean energy of the middle 80% of its filled states, over all its element's atoms, and its marks are the means around their 10% and 90% points. Its count includes its share of the bonds, so a formally empty shell has one too.", "In our tests against measurement (in arXiv:1505.05245 and arXiv:2007.11150), r²SCAN put the d states of Zn and Cd 1.6 to 3.2 eV too high.", "Energies are from the Fermi level, and states are counted down to −12 eV, or −17 for Zn 3d. A shell may have gaps between its marks, so its centre is a mean and needn't be a level. Weight in a distant band can pull a mark far out, and the centre too.", "Densities of states are of both spins, and are converged to about 5%, except beside narrow peaks and in dips. Those at the Fermi level are averaged over about 0.1 eV, so beside a steep edge they take in its tail."], "caution": "Some of these results are doubtful; see the notes after them.", "structure": {"cell": {"a": 4.686, "c": 14.643}, "sites": [["Mg", "4e", 0, 0, 0.2496], ["Mg", "8g", 0, 0.5, 0.1092], ["Ag", "2a", 0, 0, 0], ["Zn", "2b", 0, 0, 0.5]], "relaxed_in": "r²SCAN", "starting_structure": "a calculated one from the Alexandria database"}, "values": {"filled_shells": {"Ag 4d": {"electrons_per_atom": 9.9, "centre_eV": -5.64, "lower_mark_eV": -5.9, "upper_mark_eV": -5.1}, "Zn 3d": {"electrons_per_atom": 10.0, "centre_eV": -7.73, "lower_mark_eV": -7.8, "upper_mark_eV": -7.7}}, "states_at_the_fermi_level_per_eV_per_atom": 0.3, "mean_states_per_eV_per_atom_in_ranges_from_the_fermi_level": {"−1.5 to 0 eV": 0.31, "−0.3 to 0 eV": 0.29, "0 to 0.3 eV": 0.34, "0 to 1.5 eV": 0.38}, "shares_at_the_fermi_level_percent": {"Ag 4d": 1, "the rest": 99}, "states_at_the_fermi_level_per_eV_per_atom_of_its_element": {"Ag 4d": 0.025, "Zn 3d": 0.004}}, "ground_state": {"method": "r²SCAN", "program": "our DFT code", "energy_above_hull_meV_per_atom": 42, "magnetic_order": "none"}, "notes_on_the_results": {"notes": ["Within 1.5 eV of the Fermi level the density of states, per eV and atom and averaged over about 0.1 eV, is highest (0.43) at +1.20 eV. Within 1.5 eV of the Fermi level it is lowest (0.29) at −0.10 eV.", "The rest of the states lies in shells that aren't named, such as most elements' outer s, or in no orbital, as between the atoms. At the Fermi level it is so large that the named shells are a poor description. Most metals' empty p shells aren't projected on, so their neighbours' counts and shares take in part of that weight."]}, "run_times": {"this_property": ["Our DFT code, r²SCAN single point with density of states (8 atoms, 8×8×8 k-mesh, 15×15×15 k-mesh for the density of states): 17 s on 16 vCPUs (AMD EPYC)."]}}